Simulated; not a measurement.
{"material": "monolayer Bi₂Se₃ on TiTe₂", "family": "contacts to monolayer semiconductors", "design": {"channel": "Bi2Se3", "contact": "TiTe2", "face": null}, "system": "monolayer Bi₂Se₃ on TiTe₂", "channel": "Bi₂Se₃", "contact": "TiTe₂", "contact_structure": "1T", "contact_face": "(0001)", "method": "One unstrained sheet on a slab of the contact, relaxed in r²SCAN+rVV10 by our DFT code, with 0.1 eV of Gaussian smearing, from a structure that the learned potential PET-MAD had chosen and relaxed. The Fermi level and the electrostatic potential are from r²SCAN+rVV10 single points in our DFT code. The work of separation is from r²SCAN+rVV10 single points on the whole and its two parts, in our DFT code. The free sheet's HSE06 band edges, from our DFT code, with spin–orbit shifts from HSE06 runs with and without the coupling in our DFT code, are placed by the electrostatic potential at the sheet's innermost atoms. The values are the cells' weighted mean. The check against measurements used spin–orbit shifts from r²SCAN+rVV10 in VASP, and wasn't repeated with the shifts that are used here.", "check_against_measurements": {"summary": "Against published spectra of 18 monolayers on clean conductors (such as those of Bruix et al.), hole barriers were 0.20 eV off (root mean square, and 0.64 at worst), and the change from one channel to another 0.13 eV off, while three monolayer transistors' electron barriers (Xing et al. and Liu et al.) were 0.16 to 0.63 eV under the calculated ones. The change from one contact to another is much less sure: in those spectra it was 0.23 eV off, no better than predicting no change (0.20), and in devices, mostly of thicker flakes that were calculated as one sheet, it was 0.34 eV off against 0.42, a gain that rests on one laboratory's series, with only 5 of 14 large calculated changes measured at half their size or more. One more measured contact gave no result, as its relaxation didn't settle. A later comparison, with one spectrum each of MoSSe, WSSe, PtTe₂, phosphorene, arsenene and PbI₂ (such as that of Sakano et al.), was worse: their hole barriers were 0.38 eV off (0.73 for phosphorene), and a change of channel 0.41 eV, against 0.73 for predicting none. Beyond those, only the dichalcogenides of Mo and W, PtSe₂, InSe and GaSe were compared. The other properties, the metallic compounds and most of the other contacts weren't.", "properties": {"electron barrier": {"bar": "missed, with an error of 0.23 eV in a change of contact in spectra, against 0.20 for predicting no change, though it met the bar in devices and, over all the spectra, for a change of channel", "least_change_taken_as_resolved": "0.45 eV"}, "hole barrier": {"bar": "missed, with an error of 0.23 eV in a change of contact in spectra, against 0.20 for predicting no change, though it met the bar in devices and, over all the spectra, for a change of channel", "least_change_taken_as_resolved": "0.45 eV"}}, "failed": {"a barrier's change between two contacts, against spectra": "an error in a change of 0.23 eV, against a bar of 0.40 and 0.20 for predicting no change, though it beat that against devices"}}, "limits": "This is an ideal, clean and static contact to an undoped sheet, unlike a metal that is evaporated straight onto one. The free sheet's edges are moved rigidly, which leaves out the contact's screening of the gap and the mixing of their states. Barriers read from transistors can be far lower. Only pure Fe, Co and Ni have spin, and no charge density wave is looked for, though a contact's free top layer can relax into one. The sheet can shift one thin slab's work function by up to about 0.3 eV.", "caution": "Some of these results are doubtful; see the notes after them.", "definitions": "The electron barrier is the sheet's conduction edge less the Fermi level, and the hole barrier the Fermi level less its valence edge. The spacing is between the two facing planes of atoms. The work of separation parts the two without letting either relax.", "free_sheet": {"structure": "quintuple layer", "lattice_A": [4.129, 4.129], "ionisation_energy_eV": 6.283, "electron_affinity_eV": 5.511}, "values": {"electron_barrier_eV": -0.476, "hole_barrier_eV": 1.248, "work_function_of_slab_underside_eV": 5.006, "vacuum_level_change_on_adding_sheet_eV": 0.04, "rigid_work_of_separation_J_per_m2": 0.248, "spacing_between_outer_planes_A": 3.479}, "cells": [{"contact_thickness": "2 layers", "contact_strains": [0.0318, -0.0382], "area_A2": 221.52, "weight": 1, "values": {"electron_barrier_eV": -0.476, "hole_barrier_eV": 1.248, "work_function_of_slab_underside_eV": 5.006, "vacuum_level_change_on_adding_sheet_eV": 0.04, "rigid_work_of_separation_J_per_m2": 0.248, "spacing_between_outer_planes_A": 3.479}, "largest_force_eV_per_A": 0.023, "structure_from_learned_potential": {"cell_A": [[-2.065, 10.729, 0.0], [-20.647, 0.0, 0.0], [0.0, 0.0, 34.655]], "symbols": ["Bi", "Bi", "Se", "Se", "Se", "Bi", "Bi", "Se", "Se", "Se", "Bi", "Bi", "Se", "Se", "Se", "Bi", "Bi", "Se", "Se", "Se", "Bi", "Bi", "Se", "Se", "Se", "Bi", "Bi", "Se", "Se", "Se", "Bi", "Bi", "Se", "Se", "Se", "Bi", "Bi", "Se", "Se", "Se", "Bi", "Bi", "Se", "Se", "Se", "Bi", "Bi", "Se", "Se", "Se", "Bi", "Bi", "Se", "Se", "Se", "Bi", "Bi", "Se", "Se", "Se", "Bi", "Bi", "Se", "Se", "Se", "Bi", "Bi", "Se", "Se", "Se", "Bi", "Bi", "Se", "Se", "Se", "Te", "Te", "Te", "Te", "Te", "Te", "Te", "Te", "Te", "Te", "Te", "Te", "Te", "Te", "Te", "Te", "Te", "Te", "Ti", "Ti", "Ti", "Ti", "Ti", "Ti", "Ti", "Ti", "Ti", "Ti", "Ti", "Ti", "Ti", "Ti", "Ti", "Ti", "Ti", "Ti", "Te", "Te", "Te", "Te", "Te", "Te", "Te", "Te", "Te", "Te", "Te", "Te", "Te", "Te", "Te", "Te", "Te", "Te", "Te", "Te", "Te", "Te", "Te", "Te", "Te", "Te", "Te", "Te", "Te", "Te", "Te", "Te", "Te", "Te", "Te", "Te", "Ti", "Ti", "Ti", "Ti", "Ti", "Ti", "Ti", "Ti", "Ti", "Ti", "Ti", "Ti", "Ti", "Ti", "Ti", "Ti", "Ti", "Ti", "Te", "Te", "Te", "Te", "Te", "Te", "Te", "Te", "Te", "Te", "Te", "Te", "Te", "Te", "Te", "Te", "Te", "Te"], "positions_A": [[-21.647, 7.83, 26.096], [-19.567, 9.036, 22.21], [-21.648, 10.229, 24.129], [-21.63, 7.871, 20.664], [-19.586, 9.028, 27.655], [-23.72, 11.405, 26.092], [-21.644, 12.607, 22.178], [-23.704, 13.798, 24.123], [-23.737, 11.415, 20.63], [-21.656, 12.597, 27.644], [-25.78, 14.978, 26.097], [-23.694, 16.18, 22.196], [-25.762, 17.369, 24.136], [-25.743, 14.981, 20.639], [-23.7, 16.182, 27.647], [-17.521, 7.827, 26.101], [-15.438, 9.016, 22.206], [-17.508, 10.216, 24.151], [-17.502, 7.847, 20.632], [-15.444, 9.025, 27.652], [-19.586, 11.403, 26.098], [-17.518, 12.594, 22.202], [-19.585, 13.781, 24.117], [-19.578, 11.398, 20.623], [-17.516, 12.592, 27.648], [-21.653, 14.981, 26.09], [-19.582, 16.179, 22.195], [-21.638, 17.371, 24.146], [-21.624, 15.001, 20.614], [-19.584, 16.166, 27.65], [-13.395, 7.826, 26.092], [-11.313, 9.024, 22.17], [-13.369, 10.217, 24.133], [-13.388, 7.835, 20.617], [-11.32, 9.022, 27.643], [-15.455, 11.401, 26.096], [-13.374, 12.604, 22.223], [-15.455, 13.789, 24.127], [-15.416, 11.39, 20.662], [-13.382, 12.608, 27.645], [-17.527, 14.978, 26.094], [-15.457, 16.182, 22.202], [-17.521, 17.366, 24.152], [-17.533, 14.969, 20.642], [-15.462, 16.172, 27.643], [-9.267, 7.826, 26.088], [-7.201, 9.022, 22.192], [-9.256, 10.208, 24.128], [-9.252, 7.823, 20.606], [-7.2, 9.008, 27.646], [-11.325, 11.406, 26.093], [-9.244, 12.606, 22.205], [-11.314, 13.802, 24.143], [-11.289, 11.446, 20.639], [-9.259, 12.599, 27.655], [-13.392, 14.982, 26.091], [-11.315, 16.185, 22.192], [-13.39, 17.377, 24.113], [-13.403, 15.001, 20.657], [-11.335, 16.178, 27.647], [-5.136, 7.825, 26.094], [-3.063, 9.034, 22.223], [-5.14, 10.212, 24.133], [-5.121, 7.806, 20.666], [-3.072, 9.026, 27.643], [-7.204, 11.403, 26.098], [-5.123, 12.599, 22.198], [-7.186, 13.792, 24.165], [-7.197, 11.413, 20.629], [-5.132, 12.596, 27.649], [-9.26, 14.979, 26.102], [-7.182, 16.167, 22.215], [-9.258, 17.362, 24.127], [-9.234, 14.988, 20.635], [-7.186, 16.176, 27.653], [0.149, 0.035, 17.202], [-0.579, 3.618, 17.227], [-3.53, 1.249, 17.228], [-1.263, 7.186, 17.175], [-4.25, 4.833, 17.208], [-7.219, 2.427, 17.237], [-10.226, 0.04, 17.203], [-4.902, 8.412, 17.167], [-7.898, 6.016, 17.229], [-10.874, 3.61, 17.174], [-13.874, 1.262, 17.175], [-8.587, 9.593, 17.238], [-11.568, 7.194, 17.23], [-14.527, 4.829, 17.195], [-17.53, 2.445, 17.227], [-15.254, 8.403, 17.234], [-18.231, 6.005, 17.24], [-18.914, 9.583, 17.231], [-1.35, 1.605, 15.504], [-2.065, 5.172, 15.486], [-5.038, 2.806, 15.52], [-2.721, 8.77, 15.462], [-5.731, 6.396, 15.489], [-8.682, 4.0, 15.503], [-11.687, 1.607, 15.466], [-6.417, 9.98, 15.502], [-9.389, 7.582, 15.521], [-12.35, 5.196, 15.481], [-15.364, 2.831, 15.486], [-8.028, 0.415, 15.521], [-13.071, 8.748, 15.509], [-16.051, 6.389, 15.52], [-19.04, 3.997, 15.522], [-16.74, 9.962, 15.504], [-19.71, 7.568, 15.508], [-18.318, 0.429, 15.508], [-4.223, 10.365, 13.765], [-2.853, 3.188, 13.777], [-5.835, 0.823, 13.786], [-3.535, 6.772, 13.759], [-6.509, 4.389, 13.776], [-9.479, 2.005, 13.773], [-14.55, 10.338, 13.77], [-7.211, 7.981, 13.779], [-10.164, 5.593, 13.776], [-13.166, 3.21, 13.758], [-16.148, 0.821, 13.773], [-10.874, 9.158, 13.791], [-13.864, 6.78, 13.776], [-16.851, 4.407, 13.782], [-19.813, 2.012, 13.785], [-17.525, 7.966, 13.781], [-20.504, 5.578, 13.782], [-21.171, 9.164, 13.769], [0.0, 0.0, 10.449], [-0.688, 3.576, 10.449], [-3.671, 1.192, 10.449], [-1.376, 7.152, 10.449], [-4.359, 4.768, 10.449], [-7.341, 2.384, 10.449], [-10.324, 0.0, 10.449], [-5.047, 8.344, 10.449], [-8.03, 5.96, 10.449], [-11.012, 3.576, 10.449], [-13.994, 1.192, 10.449], [-8.718, 9.537, 10.449], [-11.7, 7.152, 10.449], [-14.683, 4.768, 10.449], [-17.665, 2.384, 10.449], [-15.371, 8.344, 10.449], [-18.353, 5.96, 10.449], [-19.041, 9.537, 10.449], [-1.453, 1.589, 8.728], [-2.141, 5.166, 8.728], [-5.124, 2.782, 8.728], [-2.83, 8.742, 8.728], [-5.812, 6.358, 8.728], [-8.794, 3.974, 8.728], [-11.777, 1.589, 8.728], [-6.5, 9.934, 8.728], [-9.482, 7.55, 8.728], [-12.465, 5.166, 8.728], [-15.447, 2.782, 8.728], [-8.106, 0.397, 8.728], [-13.153, 8.742, 8.728], [-16.136, 6.358, 8.728], [-19.118, 3.974, 8.728], [-16.824, 9.934, 8.728], [-19.806, 7.55, 8.728], [-18.43, 0.397, 8.728], [-4.282, 10.331, 7.0], [-2.906, 3.179, 7.0], [-5.888, 0.795, 7.0], [-3.594, 6.755, 7.0], [-6.577, 4.371, 7.0], [-9.559, 1.987, 7.0], [-14.606, 10.331, 7.0], [-7.265, 7.947, 7.0], [-10.247, 5.563, 7.0], [-13.23, 3.179, 7.0], [-16.212, 0.795, 7.0], [-10.935, 9.139, 7.0], [-13.918, 6.755, 7.0], [-16.9, 4.371, 7.0], [-19.883, 1.987, 7.0], [-17.588, 7.947, 7.0], [-20.571, 5.563, 7.0], [-21.259, 9.139, 7.0]]}, "structure_after_dft": {"cell_A": [[-2.065, 10.729, 0.0], [-20.647, 0.0, 0.0], [0.0, 0.0, 34.655]], "symbols": ["Bi", "Bi", "Se", "Se", "Se", "Bi", "Bi", "Se", "Se", "Se", "Bi", "Bi", "Se", "Se", "Se", "Bi", "Bi", "Se", "Se", "Se", "Bi", "Bi", "Se", "Se", "Se", "Bi", "Bi", "Se", "Se", "Se", "Bi", "Bi", "Se", "Se", "Se", "Bi", "Bi", "Se", "Se", "Se", "Bi", "Bi", "Se", "Se", "Se", "Bi", "Bi", "Se", "Se", "Se", "Bi", "Bi", "Se", "Se", "Se", "Bi", "Bi", "Se", "Se", "Se", "Bi", "Bi", "Se", "Se", "Se", "Bi", "Bi", "Se", "Se", "Se", "Bi", "Bi", "Se", "Se", "Se", "Te", "Te", "Te", "Te", "Te", "Te", "Te", "Te", "Te", "Te", "Te", "Te", "Te", "Te", "Te", "Te", "Te", "Te", "Ti", "Ti", "Ti", "Ti", "Ti", "Ti", "Ti", "Ti", "Ti", "Ti", "Ti", "Ti", "Ti", "Ti", "Ti", "Ti", "Ti", "Ti", "Te", "Te", "Te", "Te", "Te", "Te", "Te", "Te", "Te", "Te", "Te", "Te", "Te", "Te", "Te", "Te", "Te", "Te", "Te", "Te", "Te", "Te", "Te", "Te", "Te", "Te", "Te", "Te", "Te", "Te", "Te", "Te", "Te", "Te", "Te", "Te", "Ti", "Ti", "Ti", "Ti", "Ti", "Ti", "Ti", "Ti", "Ti", "Ti", "Ti", "Ti", "Ti", "Ti", "Ti", "Ti", "Ti", "Ti", "Te", "Te", "Te", "Te", "Te", "Te", "Te", "Te", "Te", "Te", "Te", "Te", "Te", "Te", "Te", "Te", "Te", "Te"], "positions_A": [[-21.639, 7.833, 26.087], [-19.57, 9.03, 22.206], [-21.645, 10.224, 24.136], [-21.639, 7.856, 20.667], [-19.583, 9.028, 27.647], [-23.71, 11.409, 26.087], [-21.647, 12.604, 22.185], [-23.708, 13.795, 24.134], [-23.737, 11.412, 20.638], [-21.65, 12.599, 27.641], [-25.776, 14.981, 26.088], [-23.701, 16.173, 22.206], [-25.767, 17.368, 24.14], [-25.754, 14.98, 20.642], [-23.702, 16.181, 27.643], [-17.514, 7.832, 26.09], [-15.447, 9.015, 22.202], [-17.508, 10.214, 24.159], [-17.51, 7.838, 20.624], [-15.443, 9.027, 27.646], [-19.577, 11.408, 26.091], [-17.524, 12.595, 22.212], [-19.585, 13.787, 24.129], [-19.583, 11.398, 20.632], [-17.514, 12.596, 27.644], [-21.646, 14.987, 26.087], [-19.584, 16.177, 22.192], [-21.64, 17.37, 24.154], [-21.634, 14.993, 20.624], [-19.58, 16.169, 27.646], [-13.388, 7.831, 26.085], [-11.319, 9.019, 22.174], [-13.376, 10.215, 24.14], [-13.393, 7.83, 20.624], [-11.318, 9.024, 27.64], [-15.449, 11.405, 26.087], [-13.379, 12.599, 22.226], [-15.454, 13.791, 24.135], [-15.432, 11.392, 20.665], [-13.38, 12.606, 27.64], [-17.519, 14.987, 26.088], [-15.458, 16.18, 22.212], [-17.523, 17.366, 24.163], [-17.534, 14.967, 20.647], [-15.454, 16.175, 27.64], [-9.257, 7.834, 26.086], [-7.202, 9.023, 22.2], [-9.258, 10.211, 24.139], [-9.257, 7.822, 20.619], [-7.194, 9.014, 27.643], [-11.319, 11.408, 26.083], [-9.248, 12.602, 22.199], [-11.316, 13.799, 24.15], [-11.299, 11.433, 20.642], [-9.257, 12.599, 27.647], [-13.381, 14.985, 26.086], [-11.319, 16.181, 22.198], [-13.39, 17.375, 24.126], [-13.408, 14.996, 20.662], [-11.329, 16.178, 27.643], [-5.128, 7.832, 26.088], [-3.064, 9.03, 22.227], [-5.138, 10.213, 24.143], [-5.129, 7.807, 20.668], [-3.065, 9.027, 27.64], [-7.195, 11.41, 26.087], [-5.129, 12.599, 22.198], [-7.189, 13.79, 24.173], [-7.2, 11.407, 20.626], [-5.126, 12.6, 27.644], [-9.252, 14.982, 26.092], [-7.191, 16.167, 22.214], [-9.256, 17.364, 24.137], [-9.248, 14.984, 20.634], [-7.186, 16.178, 27.646], [0.156, 0.04, 17.154], [-0.565, 3.621, 17.172], [-3.52, 1.248, 17.173], [-1.246, 7.19, 17.132], [-4.237, 4.832, 17.16], [-7.205, 2.428, 17.184], [-10.207, 0.042, 17.154], [-4.895, 8.413, 17.126], [-7.887, 6.019, 17.175], [-10.86, 3.613, 17.136], [-13.863, 1.261, 17.134], [-8.578, 9.595, 17.178], [-11.556, 7.2, 17.18], [-14.523, 4.83, 17.149], [-17.524, 2.446, 17.173], [-15.241, 8.402, 17.181], [-18.219, 6.008, 17.182], [-18.904, 9.586, 17.178], [-1.344, 1.616, 15.452], [-2.052, 5.186, 15.441], [-5.027, 2.822, 15.465], [-2.715, 8.776, 15.426], [-5.718, 6.409, 15.443], [-8.676, 4.008, 15.456], [-11.678, 1.618, 15.43], [-6.402, 9.988, 15.451], [-9.378, 7.59, 15.461], [-12.344, 5.202, 15.446], [-15.351, 2.839, 15.441], [-8.013, 0.429, 15.463], [-13.059, 8.762, 15.456], [-16.04, 6.404, 15.464], [-19.025, 4.008, 15.461], [-16.73, 9.977, 15.456], [-19.701, 7.581, 15.458], [-18.314, 0.437, 15.454], [-4.212, 10.363, 13.741], [-2.842, 3.194, 13.75], [-5.824, 0.826, 13.757], [-3.526, 6.776, 13.737], [-6.502, 4.394, 13.751], [-9.478, 2.01, 13.749], [-14.54, 10.345, 13.746], [-7.199, 7.982, 13.75], [-10.161, 5.591, 13.752], [-13.157, 3.212, 13.738], [-16.138, 0.824, 13.748], [-10.866, 9.161, 13.76], [-13.849, 6.779, 13.752], [-16.838, 4.407, 13.754], [-19.805, 2.013, 13.755], [-17.517, 7.972, 13.755], [-20.499, 5.584, 13.754], [-21.17, 9.166, 13.744], [0.0, 0.0, 10.471], [-0.688, 3.576, 10.471], [-3.671, 1.192, 10.471], [-1.376, 7.152, 10.471], [-4.359, 4.768, 10.471], [-7.341, 2.384, 10.471], [-10.324, 0.0, 10.471], [-5.047, 8.344, 10.471], [-8.03, 5.96, 10.471], [-11.012, 3.576, 10.471], [-13.994, 1.192, 10.471], [-8.718, 9.537, 10.471], [-11.7, 7.152, 10.471], [-14.683, 4.768, 10.471], [-17.665, 2.384, 10.471], [-15.371, 8.344, 10.471], [-18.353, 5.96, 10.471], [-19.041, 9.537, 10.471], [-1.453, 1.589, 8.771], [-2.141, 5.166, 8.771], [-5.124, 2.782, 8.771], [-2.83, 8.742, 8.771], [-5.812, 6.358, 8.771], [-8.794, 3.974, 8.771], [-11.777, 1.589, 8.771], [-6.5, 9.934, 8.771], [-9.482, 7.55, 8.771], [-12.465, 5.166, 8.771], [-15.447, 2.782, 8.771], [-8.106, 0.397, 8.771], [-13.153, 8.742, 8.771], [-16.136, 6.358, 8.771], [-19.118, 3.974, 8.771], [-16.824, 9.934, 8.771], [-19.806, 7.55, 8.771], [-18.43, 0.397, 8.771], [-4.282, 10.331, 7.05], [-2.906, 3.179, 7.05], [-5.888, 0.795, 7.05], [-3.594, 6.755, 7.05], [-6.577, 4.371, 7.05], [-9.559, 1.987, 7.05], [-14.606, 10.331, 7.05], [-7.265, 7.947, 7.05], [-10.247, 5.563, 7.05], [-13.23, 3.179, 7.05], [-16.212, 0.795, 7.05], [-10.935, 9.139, 7.05], [-13.918, 6.755, 7.05], [-16.9, 4.371, 7.05], [-19.883, 1.987, 7.05], [-17.588, 7.947, 7.05], [-20.571, 5.563, 7.05], [-21.259, 9.139, 7.05]]}}], "notes_on_the_results": {"notes": ["in the slab's own method the sheet's conduction edge lies at +0.03 eV from the Fermi level, so with 0.1 eV of smearing electrons enter that band and hold the Fermi level there; the electron barrier uses HSE06's edge with its spin–orbit shift, which lies at −0.51 eV from that one", "a negative electron barrier means that there is none, and its size is overstated, by up to 0.51 eV, since in the slab's own method, which has no spin–orbit coupling, that band begins to fill so much later"]}, "run_times": ["starting structure from the learned potential PET-MAD (183 atoms): 43 s on 16 vCPUs (Intel Xeon).", "r²SCAN+rVV10 relaxation in our DFT code (183 atoms): 5,175 s on 60 vCPUs (Intel Xeon).", "r²SCAN+rVV10 single point in our DFT code (183 atoms): 365 s on 60 vCPUs (Intel Xeon).", "r²SCAN+rVV10 single points on the whole and its two parts in our DFT code (183 atoms): 1,152 s on 60 vCPUs (Intel Xeon).", "HSE06 run on the free sheet of Bi₂Se₃ for its spin–orbit shifts, without the coupling, started from r²SCAN, in our DFT code (5 atoms): 58 s on 16 vCPUs (Intel Xeon).", "HSE06 run on the free sheet of Bi₂Se₃ for its spin–orbit shifts, with the coupling, started from r²SCAN, in our DFT code (5 atoms): 725 s on 16 vCPUs (Intel Xeon)."]}